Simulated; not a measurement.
{"formula": "La2Rh3IrSi4", "space_group": "P-4m2", "property": "optical response and colour of a metal", "method": {"name": "r²SCAN", "program": "dft", "known_error": "In our tests on 21 metals, its reflectance near 633 nm missed the measured one by 4 percentage points in the median, but by 19 to 28 in copper, TiN and AuAl₂, and in an earlier test by 38 in VN."}, "notes": ["The spectrum is that of independent particles, without local fields or spin–orbit coupling. The free electrons' damping isn't calculated, but taken as 0.1 eV. The transitions between bands are smeared by 0.1 eV, and their lifetimes, which would smooth peaks and dips, are left out.", "A reflectance is a flat surface's at normal incidence, and the colour is that of its mirror reflection in daylight. They and ε are means over polarisations. The film is free-standing and has that mean ε, and the sunlight is AM1.5G. The sphere is far smaller than the wavelength, and a value for a range is a mean over photon energy.", "r²SCAN misplaces the f levels of La, so the transitions from or to them are unreliable.", "The lowest plasmon is taken as the first energy at which ε₁ rises through zero with an ε₂ under 2, or under 5 if that zero is sharp. The strongest peak of energy loss can lie far higher. Over 8 eV ε₁ often grazes zero, so the plasmon can be many eV wide, and another zero could have counted. Its energy hasn't been tested against measurement."], "structure": {"cell": {"a": 4.193, "c": 9.984}, "sites": [["La", "2g", 0, 0.5, 0.2572], ["Rh", "1a", 0, 0, 0], ["Rh", "2g", 0, 0.5, 0.6252], ["Ir", "1b", 0.5, 0.5, 0], ["Si", "1c", 0.5, 0.5, 0.5], ["Si", "1d", 0, 0, 0.5], ["Si", "2g", 0, 0.5, 0.8744]], "relaxed_in": "r²SCAN", "starting_structure": "a calculated one from the Alexandria database"}, "values": {"unscreened_plasma_energy_of_free_electrons_eV": 3.99, "least_unscreened_plasma_energy_over_polarisations_eV": 2.12, "polarisation_of_plasmon_and_onset": "across c", "lowest_plasmon_eV": 16.22, "interband_onset_eV": null, "reflectance_percent": {"450 nm": 44, "550 nm": 44, "633 nm": 50, "650 nm": 50}, "permittivity_at_633_nm": {"ε1": -0.05, "ε2": 15}, "interband_ε2": {"0.5 eV": 47, "0.75 eV": 53, "1 eV": 39, "1.25 eV": 24, "1.5 eV": 18, "2 eV": 14, "3 eV": 11, "5 eV": 8.9}, "plasmonic_quality_−ε1/ε2_at_633_nm": 0.0, "colour_CIELAB": {"L*": 73, "a*": 4, "b*": 2, "C*": 5}, "sunlight_absorbed_by_an_opaque_piece_percent": 44, "daylight_through_a_10_nm_film_percent": 33, "width_of_hyperbolic_range_eV": 0.0, "absorption_of_a_small_sphere_in_water_um2_per_um3": {"400 to 700 nm": 19, "700 to 1350 nm": 6.6}, "mean_interband_ε2_from_800_to_2500_nm": 37}, "ground_state": {"method": "r²SCAN", "program": "dft", "energy_above_hull_meV_per_atom": 47, "magnetic_order": "none"}, "notes_on_the_results": {"notes": ["The free electrons' plasma energy is 3.99 eV (4.6 across c and 2.1 along c). The plasmon is given for light polarised across c, where the crystal conducts best. That polarisation's ε₁ first rises through zero at 1.72 eV, but with an ε₂ of 16 that is too damped to count as a plasmon. The lowest zero that is sharp, or has little loss, is the plasmon at 16.22 eV.", "Up to 8 eV, the mean ε₂ of the transitions between bands has a local peak of 9.3 at 5.2 eV. For light polarised across c, the ε₂ of the transitions between bands is already over 1 at 0.3 eV, the lowest energy that is looked at, so no onset is given. A clear window, in which it stays under 1 just above the plasmon, is looked for only where the plasmon lies under 5 eV.", "At 633 nm, by axis, ε is 1.7 + 17i across c and −3.5 + 11i along c. Depending on the polarisation, it reflects 49% across c and 51% along c, a contrast of 2 points.", "The absorption of a small sphere of it in water has no strong, clear peak between 0.5 and 5 eV, but rises to 42 μm² per μm³ by 5 eV. The sphere's plasmon needs ε₁ near −3.5 and a small ε₂.", "From 6.47 eV to 7.09 eV, ε₁ is negative for one polarisation and positive for another, and that is the widest of several such stretches. But to count as hyperbolic it has to be larger in size than ε₂ in both, and no such range is 0.05 eV wide. Within that stretch it comes nearest at 6.80 eV, where ε is 1.2 + 7.8i across c and −0.83 + 6.7i along c.", "The remaining notes are on the crystal's structure and ground state.", "Another structure of this formula, one built by analogy with a form of Nd₂RuRh₃Si₄, in space group P-4m2 too but with its atoms arranged differently, lies 47 meV per atom below the crystal."]}, "run_times": {"this_property": ["r²SCAN single point with independent-particle optics (10 atoms, 384 k-points, 192-point k-mesh for the optics, 152 bands, k·p interpolation between the k-points): 2.4 min on 4 vCPUs (Intel Xeon)."]}}